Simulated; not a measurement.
{"material": "amorphous Ti₀.₉Si₀.₁O₂ on Si₃Ge", "family": "amorphous insulators on silicon, germanium and other cubic channels", "design": {"channel": "Si3Ge", "host": "Ti", "guest": "Si", "share": 0.1, "nitrogen": 0}, "what": "one cell of amorphous Ti₀.₉Si₀.₁O₂", "formula": "Ti32O72Si4", "method": "Quenched from the melt with the learned potential PET-MAD, which also gave the vibrations, and relaxed with its cell in r²SCAN (our DFT code). The gap with vibrations is from one snapshot, so its difference from the gap at rest is noisy. A gap is at Γ. It passes over one filled level for every 20 anions, and up to as many empty ones that are spread over fewer than ten atoms. The number of empty levels that are passed over is 1 in r²SCAN, 0 in HSE06, and in dielectric-dependent PBE0 0 at rest and 1 in the snapshot. So those four gaps may not all end on the same level. With no empty level passed over in each, and the same filled ones, the gaps would be 3.43, 4.66, 5.42 and 5.05 eV. Our DFT code is version 0.2.0, and VASP is version 6.6.1, in our patched build r10. PET-MAD gives forces in two ways, as the gradient of its energy and by a quicker direct prediction, which needn't agree with it. This cell was quenched with the gradient, and the glasses in the method's own check against measurements with the direct forces. The optical permittivity is from r²SCAN in VASP.", "check_against_measurements": {"summary": "This method failed its check, against internal photoemission from one group on 12 channels and photoemission from seven groups on silicon. Between channels, a change in the insulator's conduction edge over the channel's valence edge was 0.68 eV off (root mean square), where 0.5 was allowed and predicting no change gives 0.70. A change of insulator was 0.69 eV off for electrons, against 0.64, and 0.87 for holes, against 0.92. Without silica, both were about twice as far off as predicting no change. Against internal photoemission, the conduction edges of insulators other than silica lay 0.5 eV too low on silicon, on average, and 0.5 eV too high on germanium. Barriers for holes were 0.7 eV too high on average, and Al₂O₃'s and HfO₂'s on silicon 0.9 to 2.3 eV too high. Nine of the alloy channels weren't compared, SiGe among them. The channel's gap, which the barrier for electrons subtracts, is unchecked, as are the density, the permittivity and the bonds.", "properties": {}}, "caveats": ["By our own rule, a cell is partly crystallised if its cations' strongest Bragg peak is over half a perfect crystal's. Glassy ones have 0.15 to 0.4 of it, and some lie between.", "The hybrid's gaps of these glasses can miss those of real films by about 2 eV either way. Silica's is 9.9 eV against a measured 8.9 (Afanas'ev and Stesmans, 2000)."], "quench_ps": 14.4, "partly_crystallised": false, "density_g_cm3": 3.025, "optical_permittivity_zz": 4.005, "gap_ev": {"r2scan": 3.476, "hse06": 4.656, "dielectric_dependent_pbe0": 5.422, "dielectric_dependent_pbe0_with_vibrations": 5.14}, "cations": {"Si": {"anions_around": 4.0, "median_bond_angstrom": 1.622}, "Ti": {"anions_around": 5.062, "median_bond_angstrom": 1.891}}, "largest_force_left_ev_angstrom": 0.061, "structure_from_learned_potential": {"lattice_angstrom": [[11.546, 0.0, 0.0], [0.0, 11.546, 0.0], [0.0, 0.0, 11.546]], "sites_fractional": [["O", 0.2163, 0.7357, 0.4781], ["O", 0.0623, 0.1601, 0.0466], ["O", 0.265, 0.7899, 0.891], ["O", 0.0271, 0.3484, 0.8975], ["O", 0.8824, 0.9701, 0.1598], ["O", 0.3166, 0.2194, 0.9335], ["Ti", 0.699, 0.7097, 0.1585], ["Ti", 0.9084, 0.7303, 0.9408], ["Ti", 0.4393, 0.4777, 0.3969], ["O", 0.4792, 0.0155, 0.0506], ["Ti", 0.467, 0.1007, 0.1796], ["O", 0.5239, 0.7667, 0.9239], ["O", 0.4842, 0.7441, 0.6683], ["Ti", 0.1958, 0.7749, 0.044], ["Ti", 0.7478, 0.968, 0.5438], ["O", 0.2049, 0.0831, 0.8145], ["Ti", 0.9375, 0.2337, 0.9589], ["O", 0.8526, 0.1922, 0.0921], ["O", 0.8391, 0.8307, 0.5126], ["O", 0.2292, 0.5962, 0.6516], ["Ti", 0.3803, 0.2025, 0.5145], ["Ti", 0.2746, 0.5293, 0.7839], ["Ti", 0.2928, 0.2182, 0.7528], ["O", 0.6765, 0.9837, 0.377], ["O", 0.2866, 0.1691, 0.3815], ["O", 0.2826, 0.3761, 0.7608], ["Ti", 0.9078, 0.2071, 0.4626], ["O", 0.4496, 0.9384, 0.8298], ["O", 0.4311, 0.2515, 0.18], ["O", 0.2848, 0.0843, 0.1319], ["Si", 0.143, 0.6395, 0.549], ["O", 0.2174, 0.8616, 0.1841], ["O", 0.0955, 0.0663, 0.2677], ["O", 0.8222, 0.9503, 0.6907], ["Ti", 0.9582, 0.1, 0.1913], ["O", 0.92, 0.5445, 0.9093], ["Ti", 0.6787, 0.1608, 0.3727], ["O", 0.4197, 0.9954, 0.2941], ["O", 0.9072, 0.129, 0.8524], ["Si", 0.035, 0.4803, 0.8523], ["O", 0.6788, 0.01, 0.8937], ["O", 0.1945, 0.9697, 0.4337], ["O", 0.8759, 0.7236, 0.7762], ["Ti", 0.5036, 0.9805, 0.45], ["Ti", 0.5542, 0.9282, 0.9484], ["Ti", 0.9031, 0.4834, 0.6075], ["Si", 0.2514, 0.5123, 0.1727], ["O", 0.6433, 0.123, 0.2054], ["O", 0.8664, 0.1355, 0.3162], ["O", 0.7862, 0.3278, 0.9412], ["Ti", 0.8243, 0.9948, 0.8438], ["O", 0.0326, 0.71, 0.6006], ["Ti", 0.7684, 0.7036, 0.4251], ["Ti", 0.7371, 0.9491, 0.22], ["O", 0.8043, 0.6856, 0.0494], ["O", 0.6539, 0.8722, 0.1117], ["O", 0.6566, 0.5556, 0.8902], ["O", 0.5865, 0.4619, 0.3621], ["O", 0.5318, 0.1532, 0.4332], ["O", 0.6934, 0.3887, 0.1577], ["O", 0.7891, 0.4518, 0.7138], ["O", 0.2744, 0.4038, 0.0864], ["Ti", 0.0428, 0.431, 0.356], ["Ti", 0.2036, 0.1034, 0.994], ["O", 0.5691, 0.6401, 0.1099], ["O", 0.042, 0.8971, 0.7497], ["O", 0.35, 0.5147, 0.2729], ["O", 0.9001, 0.4423, 0.3058], ["O", 0.5635, 0.2428, 0.0035], ["O", 0.2226, 0.1938, 0.5901], ["O", 0.1285, 0.4839, 0.2375], ["Ti", 0.1495, 0.1429, 0.4529], ["Ti", 0.5227, 0.5934, 0.9624], ["O", 0.7377, 0.3018, 0.3852], ["O", 0.0606, 0.2699, 0.3869], ["O", 0.8779, 0.8848, 0.9371], ["O", 0.4319, 0.823, 0.4619], ["O", 0.7399, 0.6078, 0.2861], ["O", 0.4345, 0.5958, 0.5007], ["O", 0.0007, 0.1048, 0.5235], ["Ti", 0.2403, 0.992, 0.2609], ["O", 0.8353, 0.5892, 0.5055], ["O", 0.7675, 0.1274, 0.5181], ["Ti", 0.6941, 0.2586, 0.0723], ["O", 0.0845, 0.5316, 0.4776], ["Ti", 0.9331, 0.811, 0.6646], ["O", 0.6273, 0.7161, 0.4843], ["O", 0.163, 0.9499, 0.9778], ["O", 0.1538, 0.5442, 0.8853], ["O", 0.4218, 0.1991, 0.6792], ["O", 0.3992, 0.6094, 0.8423], ["Ti", 0.1809, 0.9231, 0.8113], ["Ti", 0.2818, 0.8742, 0.5245], ["Ti", 0.4114, 0.7871, 0.8027], ["Ti", 0.7325, 0.4422, 0.2975], ["O", 0.272, 0.8689, 0.6828], ["Si", 0.496, 0.7151, 0.5331], ["O", 0.916, 0.3497, 0.5372], ["O", 0.0214, 0.4863, 0.7133], ["O", 0.4712, 0.4512, 0.9913], ["O", 0.6026, 0.95, 0.5789], ["O", 0.0494, 0.738, 0.0089], ["O", 0.3945, 0.3529, 0.4824], ["Ti", 0.7793, 0.4686, 0.866], ["O", 0.2489, 0.6368, 0.1032], ["Ti", 0.3992, 0.3182, 0.0369], ["O", 0.3846, 0.0214, 0.5348], ["O", 0.7691, 0.8092, 0.2853]]}, "structure_after_r2scan": {"lattice_angstrom": [[11.609, -0.136, -0.305], [-0.136, 11.695, 0.104], [-0.305, 0.104, 11.315]], "sites_fractional": [["O", 0.2174, 0.7361, 0.4721], ["O", 0.0556, 0.156, 0.0388], ["O", 0.2656, 0.7903, 0.8955], ["O", 0.0143, 0.3512, 0.8942], ["O", 0.8797, 0.9717, 0.1729], ["O", 0.3115, 0.2237, 0.9352], ["Ti", 0.7007, 0.7133, 0.156], ["Ti", 0.9093, 0.7335, 0.9427], ["Ti", 0.4436, 0.4758, 0.4015], ["O", 0.4763, 0.0119, 0.0496], ["Ti", 0.467, 0.104, 0.1732], ["O", 0.5243, 0.7684, 0.9214], ["O", 0.4824, 0.7448, 0.6684], ["Ti", 0.2, 0.7782, 0.0478], ["Ti", 0.7522, 0.9614, 0.5423], ["O", 0.2073, 0.085, 0.8085], ["Ti", 0.9291, 0.2329, 0.9542], ["O", 0.8486, 0.1873, 0.0885], ["O", 0.8383, 0.8256, 0.513], ["O", 0.2228, 0.5974, 0.6531], ["Ti", 0.3921, 0.1977, 0.5206], ["Ti", 0.2676, 0.526, 0.7876], ["Ti", 0.2966, 0.2207, 0.7516], ["O", 0.6747, 0.9825, 0.3768], ["O", 0.2946, 0.1674, 0.3797], ["O", 0.2808, 0.3771, 0.7575], ["Ti", 0.9198, 0.2018, 0.4715], ["O", 0.4387, 0.9372, 0.827], ["O", 0.434, 0.2552, 0.1826], ["O", 0.2835, 0.0912, 0.1296], ["Si", 0.14, 0.6432, 0.5426], ["O", 0.2206, 0.8687, 0.1873], ["O", 0.0992, 0.0785, 0.2697], ["O", 0.8311, 0.9433, 0.6916], ["Ti", 0.9555, 0.1036, 0.195], ["O", 0.9164, 0.5449, 0.9172], ["Ti", 0.683, 0.1627, 0.3766], ["O", 0.4213, 0.001, 0.2922], ["O", 0.8935, 0.1328, 0.8432], ["Si", 0.0258, 0.4846, 0.8563], ["O", 0.6741, 0.0039, 0.8853], ["O", 0.2011, 0.9697, 0.4303], ["O", 0.8818, 0.7207, 0.7763], ["Ti", 0.5071, 0.9805, 0.4529], ["Ti", 0.5496, 0.9283, 0.9456], ["Ti", 0.8841, 0.4688, 0.6127], ["Si", 0.2479, 0.5123, 0.1686], ["O", 0.6434, 0.1246, 0.2062], ["O", 0.8684, 0.1473, 0.3173], ["O", 0.7779, 0.328, 0.9437], ["Ti", 0.8195, 0.9929, 0.843], ["O", 0.0333, 0.7132, 0.5903], ["Ti", 0.7642, 0.6983, 0.4273], ["Ti", 0.7327, 0.9498, 0.2222], ["O", 0.8043, 0.6905, 0.0495], ["O", 0.6531, 0.8734, 0.1061], ["O", 0.6562, 0.5624, 0.8885], ["O", 0.5867, 0.473, 0.3569], ["O", 0.54, 0.1488, 0.4406], ["O", 0.6912, 0.3868, 0.1568], ["O", 0.7737, 0.4445, 0.7183], ["O", 0.2777, 0.4124, 0.0784], ["Ti", 0.0459, 0.434, 0.3471], ["Ti", 0.1976, 0.1068, 0.9881], ["O", 0.5692, 0.6398, 0.1107], ["O", 0.0508, 0.8928, 0.7482], ["O", 0.3408, 0.506, 0.2804], ["O", 0.8982, 0.438, 0.3083], ["O", 0.5564, 0.2357, 0.0051], ["O", 0.2341, 0.1949, 0.587], ["O", 0.1206, 0.4803, 0.2176], ["Ti", 0.1563, 0.1475, 0.4443], ["Ti", 0.524, 0.5932, 0.9598], ["O", 0.7288, 0.3059, 0.3914], ["O", 0.0656, 0.2769, 0.3934], ["O", 0.8826, 0.8873, 0.9389], ["O", 0.4337, 0.8231, 0.457], ["O", 0.7475, 0.6089, 0.2839], ["O", 0.4347, 0.5944, 0.502], ["O", 0.0171, 0.0993, 0.5232], ["Ti", 0.2439, 0.9991, 0.262], ["O", 0.828, 0.5783, 0.506], ["O", 0.7794, 0.1201, 0.5194], ["Ti", 0.6901, 0.2561, 0.0736], ["O", 0.0883, 0.5357, 0.4653], ["Ti", 0.9394, 0.807, 0.6629], ["O", 0.6262, 0.7142, 0.4865], ["O", 0.1681, 0.9518, 0.9746], ["O", 0.1505, 0.5403, 0.8888], ["O", 0.4289, 0.202, 0.6908], ["O", 0.3932, 0.6114, 0.8443], ["Ti", 0.1905, 0.9247, 0.8097], ["Ti", 0.2861, 0.8713, 0.5213], ["Ti", 0.4055, 0.7836, 0.7997], ["Ti", 0.7302, 0.4437, 0.2992], ["O", 0.2732, 0.8622, 0.6811], ["Si", 0.4957, 0.7151, 0.5317], ["O", 0.916, 0.3336, 0.557], ["O", 0.0058, 0.4993, 0.714], ["O", 0.4786, 0.449, 0.9877], ["O", 0.61, 0.9451, 0.5831], ["O", 0.0526, 0.7386, 0.0126], ["O", 0.4135, 0.346, 0.4864], ["Ti", 0.7725, 0.4701, 0.8724], ["O", 0.2526, 0.6412, 0.1085], ["Ti", 0.3979, 0.3234, 0.0384], ["O", 0.3932, 0.0184, 0.5395], ["O", 0.762, 0.8095, 0.2892]]}, "run_times": ["r²SCAN and HSE06 on the channel's crystal in our DFT code (8 atoms): 120 s on 16 vCPUs (Intel Xeon).", "melt and quench of the insulator on the channel with PET-MAD, 10 runs (224 atoms): 777 to 1,998 s each on 16 vCPUs (AMD EPYC, Intel Xeon).", "r²SCAN relaxation of the stack in our DFT code, 10 runs (224 atoms): 154 to 647 s each on 16 vCPUs (AMD EPYC, Intel Xeon).", "melt, quench and vibrations of the glass with PET-MAD, on its energy's gradient, 6 runs (108 atoms): 4,303 to 5,772 s each on 4 vCPUs (AMD EPYC).", "r²SCAN relaxation of the glass in our DFT code, 6 runs (108 atoms): 199 to 371 s each on 16 vCPUs (AMD EPYC, Intel Xeon).", "levels of the glass in our DFT code, once with HSE06 and twice with dielectric-dependent PBE0, 6 runs (108 atoms): 349 to 1,099 s each on 16 vCPUs (AMD EPYC, Intel Xeon)."]}